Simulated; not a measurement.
{"formula": "Mo2FePt", "space_group": "P4/mmm", "property": "optical response and colour of a metal", "method": {"name": "r²SCAN", "program": "dft", "known_error": "In our tests on 21 metals, its reflectance near 633 nm missed the measured one by 4 percentage points in the median, but by 19 to 28 in copper, TiN and AuAl₂, and in an earlier test by 38 in VN."}, "notes": ["The spectrum is that of independent particles, without local fields or spin–orbit coupling. The free electrons' damping isn't calculated, but taken as 0.1 eV. The transitions between bands are smeared by 0.1 eV, and their lifetimes, which would smooth peaks and dips, are left out.", "A reflectance is a flat surface's at normal incidence, and the colour is that of its mirror reflection in daylight. They and ε are means over polarisations. The film is free-standing and has that mean ε, and the sunlight is AM1.5G. The sphere is far smaller than the wavelength, and a value for a range is a mean over photon energy.", "These are the figures of the magnetic order that is given, and can change much with that order. The plasma energy and colour can be far off if the moments are false.", "The lowest plasmon is taken as the first energy at which ε₁ rises through zero with an ε₂ under 2, or under 5 if that zero is sharp.", "The remaining notes are on the crystal's structure and ground state.", "r²SCAN puts the magnetic metals Cr, Fe and Co too low in energy beside many of their compounds, so one that has been made can seem unstable, most of all where that element is among its competing phases.", "r²SCAN can give a metal moments that are too large, or that the real one lacks, and can choose the wrong order."], "structure": {"cell": {"a": 2.716, "c": 7.735}, "sites": [["Mo", "2g", 0, 0, 0.2308], ["Fe", "1c", 0.5, 0.5, 0], ["Pt", "1d", 0.5, 0.5, 0.5]], "relaxed_in": "r²SCAN", "starting_structure": "a calculated one from the Alexandria database"}, "values": {"unscreened_plasma_energy_of_free_electrons_eV": 5.32, "least_unscreened_plasma_energy_over_polarisations_eV": 4.64, "polarisation_of_plasmon_and_onset": "across c", "lowest_plasmon_eV": null, "interband_onset_eV": null, "reflectance_percent": {"450 nm": 64, "550 nm": 62, "633 nm": 65, "650 nm": 65}, "permittivity_at_633_nm": {"ε1": -3.1, "ε2": 38}, "interband_ε2": {"0.5 eV": 86, "0.75 eV": 52, "1 eV": 48, "1.25 eV": 56, "1.5 eV": 43, "2 eV": 37, "3 eV": 26, "5 eV": 11}, "plasmonic_quality_−ε1/ε2_at_633_nm": 0.08, "colour_CIELAB": {"L*": 83, "a*": 2, "b*": -1, "C*": 2}, "sunlight_absorbed_by_an_opaque_piece_percent": 34, "daylight_through_a_10_nm_film_percent": 11, "width_of_hyperbolic_range_eV": 0.0, "absorption_of_a_small_sphere_in_water_um2_per_um3": {"400 to 700 nm": 8.2, "700 to 1350 nm": 3.0}, "mean_interband_ε2_from_800_to_2500_nm": 54}, "ground_state": {"method": "r²SCAN", "program": "dft", "energy_above_hull_meV_per_atom": 132, "magnetic_order": "antiferromagnetic"}, "notes_on_the_results": {"notes": ["The free electrons' plasma energy is 5.32 eV (5.6 across c and 4.6 along c). The plasmon is given for light polarised across c, where the crystal conducts best. That polarisation's ε₁ first rises through zero at 0.94 eV, but with an ε₂ of 55 that is too damped to count as a plasmon. That polarisation has no plasmon up to 24 eV.", "For light polarised across c, the ε₂ of the transitions between bands is already over 1 at 0.3 eV, the lowest energy that is looked at, so no onset is given.", "At 633 nm, by axis, ε is −7.4 + 38i across c and 5.7 + 38i along c. Depending on the polarisation, it reflects 67% across c and 61% along c, a contrast of 5 points by the unrounded values.", "The absorption of a small sphere of it in water has no strong, clear peak between 0.5 and 5 eV, but rises to 44 μm² per μm³ by 5 eV. The sphere's plasmon needs ε₁ near −3.5 and a small ε₂.", "From 1.27 eV to 2.39 eV, ε₁ is negative for one polarisation and positive for another. But to count as hyperbolic it has to be larger in size than ε₂ in both, and no such range is 0.05 eV wide. Within that stretch it comes nearest at 1.92 eV, where ε is −7.7 + 40i across c and 7.1 + 37i along c."]}, "run_times": {"this_property": ["r²SCAN single point with independent-particle optics (8 atoms, 800 k-points, 400-point k-mesh for the optics, 140 bands, k·p interpolation between the k-points, spin-polarised): 4.4 min on 4 vCPUs (AMD EPYC)."]}}